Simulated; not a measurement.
{"formula": "CaMg2Cu9", "space_group": "R-3m", "property": "electric field gradients and quadrupole couplings", "method": {"name": "r²SCAN", "program": "dft", "known_error": "In our tests on 74 crystals, 83 quadrupole couplings of various elements lay typically 10% from the measured ones, and within 25% four times in five, though small ones can be far off."}, "notes": ["The gradients are for atoms at rest. Vzz is the tensor's principal value of largest size. A coupling is the size of eQVzz/h, for the isotope's tabulated quadrupole moment Q (Stone, IAEA, INDC(NDS)-0833, 2021). A site's number counts its element's sites in the structure's order."], "caution": "Some of these results are doubtful; see the notes after them.", "structure": {"cell": {"a": 4.986, "c": 23.987}, "sites": [["Ca", "3a", 0, 0, 0], ["Mg", "6c", 0, 0, 0.1451], ["Cu", "3b", 0, 0, 0.5], ["Cu", "6c", 0, 0, 0.3333], ["Cu", "18h", 0.1653, 0.8347, 0.2487]], "relaxed_in": "r²SCAN", "starting_structure": "a calculated one from the Alexandria database"}, "values": {"sites": {"Ca": {"Vzz_1e21_V_per_m2": 1.65, "asymmetry": 0.0, "isotope": "43Ca", "quadrupole_coupling_size_MHz": 1.63, "highest_NQR_line_MHz": 0.349}, "Mg": {"Vzz_1e21_V_per_m2": 0.03}, "Cu1": {"Vzz_1e21_V_per_m2": -4.72, "asymmetry": 0.0, "Vzz_axis": "along c", "isotope": "63Cu", "quadrupole_coupling_size_MHz": 25.1, "highest_NQR_line_MHz": 12.6}, "Cu2": {"Vzz_1e21_V_per_m2": -5.27, "asymmetry": 0.0, "Vzz_axis": "along c", "isotope": "63Cu", "quadrupole_coupling_size_MHz": 28.0, "highest_NQR_line_MHz": 14.0}, "Cu3": {"Vzz_1e21_V_per_m2": -4.84, "asymmetry": 0.42, "Vzz_axis": "at 43° to its shortest bond (to Cu)", "isotope": "63Cu", "quadrupole_coupling_size_MHz": 25.7, "highest_NQR_line_MHz": 13.2}}}, "ground_state": {"method": "r²SCAN", "program": "dft", "energy_above_hull_meV_per_atom": 0, "magnetic_order": "none"}, "notes_on_the_results": {"notes": ["By Löwdin's projections, Cu1's d orbitals hold 9.82 electrons, and dxy + dx²−y² − (dxz + dyz)/2 − dz² is +0.02, with z along the axis of Vzz; Cu2's d orbitals hold 9.79 electrons, and dxy + dx²−y² − (dxz + dyz)/2 − dz² is +0.02, with z along the axis of Vzz; Cu3's d orbitals hold 9.80 electrons, and dxy + dx²−y² − (dxz + dyz)/2 − dz² is +0.02, with z along the axis of Vzz. These counts move charge from anions to cations, so they compare only between sites with like neighbours, and to about 0.03 electron. A positive imbalance makes Vzz more positive, but uneven p orbitals, which aren't counted, often outweigh it.", "At Ca and Mg, a coarser mesh of k-points may change the gradient by up to a quarter, or by 0.04 × 10²¹ V/m² where it is small.", "At Mg the asymmetry comes out as 0.00, and 25Mg's coupling and highest NQR line as 0.138 and 0.041 MHz. Only Vzz is given as a value, and it shows only that the gradient is near zero, since in a metal so small a one may be mostly the k-mesh's noise."]}, "run_times": {"this_property": ["r²SCAN single point with electric field gradients (12 atoms, 1,323 k-points): 33 s on 16 vCPUs (Intel Xeon).", "r²SCAN single point with electric field gradients (12 atoms, 500 k-points): 46 s on 4 vCPUs (Intel Xeon).", "r²SCAN single point (12 atoms, 500 k-points): 63 s on 4 vCPUs (Intel Xeon).", "Together these used 16 vCPU-minutes."]}}